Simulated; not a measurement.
{"formula": "AgZnCrF6", "space_group": "P-31c", "property": "electric field gradients and quadrupole couplings", "method": {"name": "r²SCAN+U (U = 1 eV on Cr)", "program": "dft", "known_error": "In our tests on 74 crystals, none a known magnet or with a U, 83 quadrupole couplings lay typically 10% from the measured ones, but small ones can be far off, and in four salts with nearly degenerate d orbitals Fe's Mössbauer splittings were mostly 1.6 to 3 times too large."}, "notes": ["The gradients are for atoms at rest. Vzz is the tensor's principal value of largest size. A coupling is the size of eQVzz/h, for the isotope's tabulated quadrupole moment Q (Stone, IAEA, INDC(NDS)-0833, 2021).", "The gradients are those of the magnetic state, whose order, uneven filling of the orbitals or slight distortion can give a site a gradient or an asymmetry that the structure's symmetry forbids. Where it makes a site's atoms differ, the largest is given. An NQR line leaves out the hyperfine field of that order, which would split it.", "The remaining notes are on the crystal's structure and ground state.", "In our tests on five chlorides and bromides, the gap in r²SCAN with a U was up to 1.5 eV too narrow. We have tested no fluoride, whose gap may be several eV too narrow.", "r²SCAN+U can choose the wrong magnetic order, or give one to a crystal that really has none."], "caution": "The crystal's structure or ground state is in some doubt; see the notes after the results.", "structure": {"cell": {"a": 5.269, "c": 10.246}, "sites": [["Ag", "2b", 0, 0, 0], ["Zn", "2c", "1/3", "2/3", 0.25], ["Cr", "2d", "2/3", "1/3", 0.25], ["F", "12i", 0.0166, 0.3766, 0.647]], "relaxed_in": "r²SCAN+U (U = 1 eV on Cr)", "starting_structure": "a calculated one from the Alexandria database"}, "values": {"sites": {"Ag": {"Vzz_1e21_V_per_m2": -1.52, "asymmetry": 0.0}, "Zn": {"Vzz_1e21_V_per_m2": 2.12, "asymmetry": 0.0, "Vzz_axis": "along c", "isotope": "67Zn", "quadrupole_coupling_size_MHz": 6.25, "highest_NQR_line_MHz": 1.87}, "Cr": {"Vzz_1e21_V_per_m2": 0.67, "asymmetry": 0.0, "isotope": "53Cr", "quadrupole_coupling_size_MHz": 2.43, "highest_NQR_line_MHz": 1.21}, "F": {"Vzz_1e21_V_per_m2": -7.64, "asymmetry": 0.68}}}, "ground_state": {"method": "r²SCAN+U", "program": "dft", "energy_above_hull_meV_per_atom": 23, "magnetic_order": "ferromagnetic", "kind_of_order_is_decided_in_this_method": false}, "notes_on_the_results": {"notes": ["The remaining notes are on the crystal's structure and ground state.", "The magnetic order is undecided, since the lowest states are too close to rank with confidence.", "The gap depends on the order: in r²SCAN+U and on the same k-points, another state, with opposed spins and no net moment, has a gap that is 0.10 eV wider."]}, "run_times": {"this_property": ["r²SCAN+U single point with electric field gradients (18 atoms, 196 k-points, spin-polarised): 22 s on 16 vCPUs (AMD EPYC)."]}}